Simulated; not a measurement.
{"formula": "CsPbNbS4", "space_group": "P2_1/m", "property": "refractive index and optical absorption", "method": {"name": "r²SCAN+rVV10 by independent particles, moved to HSE06's gap, without excitons, local fields, phonons or spin–orbit coupling", "program": "dft", "known_error": "In our tests on 54 crystals with direct gaps over 1.2 eV, it missed the refractive index measured below the gap by 3% on average, while Abbe numbers were about a quarter too high, and absorption near the edge was often only half the measured."}, "notes": ["If p, d or f levels of Pb form a band edge, spin–orbit coupling mixes them, which can brighten a weak or forbidden transition, though not one that parity forbids, and can shrink the spread between polarisations.", "The onsets share the error of HSE06's gap. In our tests on 56 compounds of Tl, Pb or Bi, HSE06 without spin–orbit coupling missed the measured gap by 0.5 eV on average, and was usually too wide.", "Coordinates of k are in the reciprocal axes of the conventional cell.", "The remaining notes are on the crystal's structure and ground state.", "The gap in r²SCAN+rVV10 is typically 20 to 30% too narrow, by our tests.", "With spin–orbit coupling a gap in r²SCAN+rVV10 is usually too narrow, so it needn't be nearer the real one than the gap without."], "caution": "Some of these results are doubtful; see the notes after them.", "structure": {"cell": {"a": 6.942, "b": 7.022, "c": 9.318, "beta": 107.85}, "sites": [["Cs", "2e", 0.2288, 0.25, 0.4377], ["Pb", "2e", 0.2619, 0.25, 0.9511], ["Nb", "2e", 0.7119, 0.25, 0.8267], ["S", "2e", 0.9045, 0.25, 0.6683], ["S", "2e", 0.9177, 0.25, 0.0682], ["S", "4f", 0.5007, 0.0053, 0.2109]], "relaxed_in": "r²SCAN+rVV10", "starting_structure": "a calculated one from the Alexandria database"}, "values": {"refractive_index_at_long_wavelengths": 2.38, "electronic_permittivity": 5.69, "refractive_index_at_589_nm": 2.57, "refractive_index_at_589_nm_by_polarisation": {"nearly perpendicular to the ab plane": 2.47, "along b": 2.53, "at 4° from a": 2.69}, "birefringence_at_long_wavelengths": 0.154, "birefringence_at_589_nm": 0.223, "abbe_number": 9.3, "onset_of_direct_absorption_at_1_per_μm_eV": 3.18, "onset_above_band_gap_eV": 0.18, "onset_of_direct_absorption_at_10_per_μm_eV": 3.3, "direct_absorption_at_589_nm_per_μm": 0, "efficiency_of_an_ideal_solar_cell_0.5_μm_thick_by_direct_absorption_percent": 2.7}, "ground_state": {"method": "r²SCAN+rVV10", "program": "dft", "energy_above_hull_meV_per_atom": 25, "magnetic_order": "none"}, "notes_on_the_results": {"notes": ["Every transition is moved up by 0.55 eV, which makes the least direct gap 3.17 eV, as in HSE06. The band gap in HSE06 is 3.00 eV, and without phonons nothing is absorbed between the two.", "The transition across r²SCAN+rVV10's least direct gap, at a point near k = (0.52, 0.27, −0.11), is weak: its Kane energy 2|p|²/m is 0.12 eV, as a mean over polarisations. The first transition at that point whose mean Kane energy is 1 eV or more lies 0.49 eV higher.", "Some polarisation reaches 1 per μm at 3.17 eV, and at 3.33 eV all of them do, a spread of 0.16 eV. The first polarisation lies at 24° from a and the last at 29° from c, 77° apart.", "Up to 10 eV, the mean ε₂, smoothed by 0.1 eV, has a peak of 10 at 6.2 eV.", "Sunlight (AM1.5G) offers 1.9 mA/cm² above the band gap of 3.00 eV, of which a film 500 nm thick on a mirror, with no reflection at its front, absorbs 1.1 by direct transitions. With only the radiative loss of a perfect absorber with that gap, a film's efficiency would be 2.7%.", "Spin–orbit coupling, which is left out, narrows the least direct gap by 0.21 eV, and may move the onsets by as much."]}, "run_times": {"this_property": ["HSE06 single point with band energies (14 atoms, 24 k-points, bands at 7 k-points): 37 s on 16 vCPUs (Intel Xeon).", "r²SCAN+rVV10 single point with independent-particle optics (14 atoms, 40 k-points, 146 bands, k·p interpolation between the k-points): 62 s on 4 vCPUs (AMD EPYC).", "r²SCAN+rVV10 single point with independent-particle optics (14 atoms, 40 k-points, 1 k-point for the optics, 42 empty bands): 33 s on 4 vCPUs (AMD EPYC).", "Together these used 16 vCPU-minutes."]}}